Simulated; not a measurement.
{"material": "A free film of polar orthorhombic (Pca2₁) ZrO2 with (101) faces, 6 layers of cations thick, at its crystal's own lattice, bare", "series": ["A free film of polar orthorhombic (Pca2₁) ZrO2 with (101) faces, at its crystal's own lattice, bare. What changes is the thickness.", "A free film of a compound in the phase polar orthorhombic (Pca2₁) with (101) faces, 6 layers of cations thick, at its crystal's own lattice, bare. What changes is the compound.", "A free film of ZrO2 with faces that come from the fluorite cube's {110}, 6 layers of cations thick, at its crystal's own lattice, bare. What changes is the phase and its face.", "A free film of polar orthorhombic (Pca2₁) ZrO2 with (101) faces, 6 layers of cations thick, at its crystal's own lattice. What changes is what cancels the polarisation's bound charge."], "method": "Plane-wave PAW DFT in VASP 6.6.1, with static nuclei and a 600 eV cutoff, on a neutral periodic film of Zr12O24 with 14 Å of vacuum and a dipole correction. It was cut from the crystal's r²SCAN+rVV10 structure (indexed on a cell of 5.273, 5.062 and 5.085 Å at 90.0°, 90.0° and 90.0°), with a face of 5.062 × 7.325 Å at 90.0°. Energies are on a 2×1 k-mesh that is shifted off Γ. Levels are on a 2×2 one with Γ, which can miss a band's edge, and so are HSE06's energies, as differences from r²SCAN+rVV10's. One-shot HSE06 is HSE06's energy and levels on r²SCAN+rVV10's orbitals, without self-consistency. There is no vibrational energy, substrate or electrode. The learned potential PET-MAD, with an electrostatic term of ours, relaxed 474 arrangements of a face on 1 cut between the layers of cations, with the inside held, and then 22 whole films. It also relaxed 13 starts made from the forms that like films take at another thickness or strain, in a smaller cell or in a like compound. With steps from PET-MAD, r²SCAN+rVV10 relaxed 3 structures, and this is the lowest that keeps the phase. The others ended -0.39 and -0.39 eV from it. No larger cell was searched, and no other phase unless this film or a like one fell into it. Every atom was free, with no symmetry. The other functionals' values are single points on that structure and on its crystal's. Quantum ESPRESSO's are from its version 7.5, on PseudoDojo's norm-conserving files at 90 Ry. By our own marks, a film keeps its phase if at most a twentieth of its middle layers' bonds break, as few are new, and as vectors they lie within 0.35 Å of the crystal's on average. A bond that moves by over 1.2 Å counts as broken.", "known_errors": ["r²SCAN+rVV10's bare surface energies, as means over Wulff shapes, against 17 measured on oxides, nearly all by calorimetry on powders: 28% off on average (our mark is 25%), and 7 are too large in size; the changes between them are 79% off (mark 50%), and 37 of 49 go the right way. This missed our marks. The measurements disagree too: monoclinic ZrO2 has 3.45 J/m² by its heat of solution (Radha et al., 2009), and 1.93 by that of adsorbing water (Drazin and Castro, 2015).", "r²SCAN+rVV10's shifts of the outer atoms, against 18 from diffraction on TiO2, Al2O3, MgO and ZnO: 64% off on average (our mark is 40%), and 12 are too large in size; 16 of 18 have the right sign. This missed our marks.", "The crystals' ionisation energies in HSE06, one-shot or self-consistent, against 9 from photoemission on oxides and GaN: 7% off on average (our mark is 10%), and 3 are too large in size; the changes between them are 71% off (mark 50%), and 24 of 27 go the right way. This missed our marks.", "A search with twice the effort, from another seed, found a lower form, by over 0.02 J/m², in 0 of 40 bare films that keep their phase. The largest gain was 0.00 J/m², or 0% of their mean surface energy.", "The records give the forms so found, but a film with no such start may have missed as much.", "In PBEsol, Quantum ESPRESSO's energies for each area differ from VASP's by 1.1% on average, in 82 of our bare films.", "On average over the 319 of our bare ZrO2 films that had both, one-shot HSE06 differs from self-consistent HSE06 by 0.2% in the energy for each area, +0.05 eV (+0.6%) in the ionisation energy and +0.12 eV (+2.4%) in the gap."], "doubts": ["Some of these results are doubtful; see the notes after them."], "thickness_at_the_crystal's_density_nm": 1.1, "energies": {"about": "The film's energy over that of its crystal, for the area of its two faces, so it's their mean.", "excess_energy_J_per_m2": {"r²SCAN+rVV10": 2.054, "r²SCAN": 1.816, "PBEsol": 1.7, "LDA": 1.921, "one-shot HSE06": 1.691, "HSE06": 1.688, "PBEsol in Quantum ESPRESSO": 1.714, "spread_as_percent_of_the_main_value": 18}, "the_compound's_usual_phase": "monoclinic (P2₁/c)", "the_film's_energy_over_that_phase's_crystal_meV_per_cation": {"r²SCAN+rVV10": 827.0, "r²SCAN": 750.4, "PBEsol": 708.1, "LDA": 781.0, "one-shot HSE06": 714.7, "HSE06": 713.8}, "its_own_crystal's_part_of_that_meV_per_cation": {"r²SCAN+rVV10": 34.8, "r²SCAN": 50.0, "PBEsol": 52.3, "LDA": 40.1, "one-shot HSE06": 62.4, "HSE06": 62.7}}, "r²SCAN+rVV10_stress": {"about": "The film's stress beyond its crystal's, as the mean of its two faces. It's positive where a face would shrink, and x is along the cell's first axis.", "excess_stress_N_per_m": {"xx": -2.86, "yy": 2.5, "xy": 0.02}}, "levels_eV": {"the_top's_vacuum_over_the_bottom's": {"r²SCAN+rVV10": 1.48, "r²SCAN": 1.49, "PBEsol": 1.37, "LDA": 1.37, "HSE06": 1.59}, "about_the_edges": "Against the vacuum beside each face. The film's own edges are its last filled and first empty levels, wherever in the film they lie. The crystal's edges are those of the bulk, placed by the mean potential at the middle layers' cations, so they leave out surface states and confinement.", "the_film's_own_edges": {"r²SCAN+rVV10": {"top": {"ionisation_energy": 6.48, "electron_affinity": 3.44}, "bottom": {"ionisation_energy": 5.0, "electron_affinity": 1.96}, "gap": 3.04}, "one-shot HSE06": {"top": {"ionisation_energy": 7.24, "electron_affinity": 3.03}, "bottom": {"ionisation_energy": 5.76, "electron_affinity": 1.54}, "gap": 4.22}, "HSE06": {"top": {"ionisation_energy": 7.19, "electron_affinity": 3.2}, "bottom": {"ionisation_energy": 5.6, "electron_affinity": 1.61}, "gap": 3.99}}, "the_crystal's_edges": {"r²SCAN+rVV10": {"top": {"ionisation_energy": 7.31, "electron_affinity": 2.93}, "bottom": {"ionisation_energy": 5.83, "electron_affinity": 1.44}, "gap": 4.38}, "one-shot HSE06": {"top": {"ionisation_energy": 8.05, "electron_affinity": 2.45}, "bottom": {"ionisation_energy": 6.57, "electron_affinity": 0.97}, "gap": 5.6}, "HSE06": {"top": {"ionisation_energy": 8.06, "electron_affinity": 2.56}, "bottom": {"ionisation_energy": 6.47, "electron_affinity": 0.97}, "gap": 5.5}}}, "r²SCAN+rVV10_structure": {"about": "Coordinations are Hoppe's effective ones, with their weighted bond lengths. An anion's charge is Bader's, with its hydrogens'. A face's anions are those down to 1.2 Å under its outer layer of cations.", "space_group_within_0.05_A": "P1", "its_cut_leaves_two_like_faces": false, "the_crystal": {"coordination": 6.8, "bond_A": 2.148, "bader_charge_e": 2.68, "anions": ["4 O on 3 cations at 2.12 Å, -1.33 e", "4 O on 4 cations at 2.19 Å, -1.35 e"]}, "layers_of_cations_from_the_top": {"coordination": [4.8, 6.1, 6.5, 6.5, 6.5, 5.2], "bond_A": [2.071, 2.118, 2.14, 2.138, 2.135, 2.074], "bader_charge_e": [2.6, 2.67, 2.69, 2.68, 2.66, 2.59]}, "spacings_between_them_A": [1.614, 1.948, 1.761, 2.046, 1.381], "their_changes_from_the_crystal's_percent": [-11.8, 6.5, -3.8, 11.8, -24.5], "each_face's_anions_and_any_foreign_ones_inside": {"top": ["2 O on 2 cations at 2.00 Å, -1.25 e", "3 O on 3 cations at 2.15 Å, -1.31 e"], "bottom": ["1 O on 2 cations at 2.01 Å, -1.26 e", "3 O on 3 cations at 2.15 Å, -1.32 e"]}, "cell_A": [[5.062, 0.0, 0.0], [0.0, 7.325, 0.0], [0.0, 0.0, 24.2]], "fractional_positions": {"O": "0.8723 0.5002 0.7101; 0.5222 0.9805 0.6835; 0.0109 0.0950 0.6751; 0.4381 0.5264 0.6672; 0.0194 0.7458 0.6235; 0.4524 0.2469 0.6024; 0.9253 0.3607 0.5991; 0.5085 0.7778 0.5943; 0.9752 0.0115 0.5469; 0.5290 0.5061 0.5271; 0.0477 0.6107 0.5182; 0.4937 0.0358 0.5175; 0.0560 0.2764 0.4759; 0.4691 0.7665 0.4528; 0.5382 0.2908 0.4428; 0.9449 0.8643 0.4425; 0.9868 0.5296 0.3871; 0.5075 0.0240 0.3764; 0.4857 0.5446 0.3725; 0.0260 0.1214 0.3713; 0.9825 0.8032 0.3130; 0.4212 0.2784 0.3003; 0.4637 0.7917 0.2959; 0.9186 0.3878 0.2899", "Zr": "0.7064 0.7320 0.6734; 0.7289 0.2845 0.6718; 0.2473 0.0031 0.6176; 0.2567 0.5240 0.5942; 0.7353 0.2546 0.5286; 0.7414 0.7901 0.5223; 0.2785 0.5112 0.4542; 0.2507 0.0440 0.4511; 0.7205 0.7778 0.3763; 0.7200 0.3009 0.3599; 0.2015 0.5554 0.3117; 0.2586 0.0237 0.3104"}}, "notes_on_the_results": {"doubts": ["By formal charges, the crystal's polarisation and any moved ions leave over 11 μC/cm² on each face. So its energy and stress include those of the field and the changed polarisation throughout it, and aren't its faces' own.", "No barrier towards the lower film was calculated, so this one may only rest on a shoulder on the way there."]}, "run_times": ["a search of the faces with the learned potential PET-MAD, 2 runs (36 atoms): 217 to 522 s each on 16 vCPUs (Intel Xeon).", "relaxations with the learned potential PET-MAD, 3 runs (36 atoms): 64 to 80 s each on 8 vCPUs (AMD EPYC).", "a film's PBEsol single point in Quantum ESPRESSO (36 atoms): 325 s on 16 vCPUs (Intel Xeon).", "a crystal's PBEsol single point in Quantum ESPRESSO (12 atoms): 54 s on 8 vCPUs (AMD EPYC)."]}